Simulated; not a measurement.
{"formula": "Ba4Cu3Ge20", "space_group": "Pm-3n", "property": "relaxed structure and ground state", "method": {"name": "optB86b-vdW", "program": "VASP 6.6.1", "in_general": "The crystal is relaxed with density functional theory in VASP, a plane-wave PAW code, using optB86b-vdW, a nonlocal van der Waals functional, with spin. DFT starts from a learned potential's guess (PET-MAD or PET-OMat) where that lies near the starting structure, and from the starting structure too where the guess goes far. A few collinear magnetic orders are tried wherever a moment survives, and the relaxation keeps the starting symmetry unless such an order lowers it. All this is at 0 K, for perfectly ordered crystals, without zero-point energy, spin–orbit coupling or a Hubbard U. VASP gives the energies, forces and stresses, and our own optimiser moves the atoms and the cell, with the stress corrected for the finite cutoff."}, "values": {"volume_Å3_per_atom": 22.68, "density_g_per_cm3": 5.95, "formation_energy_eV_per_atom": -0.324, "band_gap_eV": 0.0, "magnetic_order": "none"}, "structure": {"cell": {"a": 10.698}, "sites": [["Ba", "2a", 0, 0, 0], ["Ba", "6c", 0.25, 0, 0.5], ["Cu", "6d", 0.25, 0.5, 0], ["Ge", "16i", 0.183, 0.183, 0.183], ["Ge", "24k", 0, 0.1193, 0.3175]], "relaxed_in": "optB86b-vdW", "starting_structure": "a measured one from the Crystallography Open Database", "before_relaxation": {"space_group": "Pm-3n", "cell": {"a": 10.676}, "sites": [["Ba", "2a", 0, 0, 0], ["Ba", "6c", 0.25, 0, 0.5], ["Cu", "6d", 0.25, 0.5, 0], ["Ge", "16i", 0.1832, 0.1832, 0.1832], ["Ge", "24k", 0, 0.1194, 0.3148]]}}, "measured": ["Measured at an unlisted temperature: a = 10.676 Å (Johnsen et al., Chemistry of Materials 18, 4633, 2006; COD 4002394). The relaxed volume is 0.6% larger. In the measured cell, the relaxed fractional coordinates put every atom within 0.03 Å of its measured place."], "notes_on_the_results": {"notes": ["Relaxed Ba₄Cu₃Ge₂₀: space group Pm-3n, 54 atoms in the primitive cell, 22.68 Å³ per atom, 5.95 g/cm³", "Neighbours: Ba1 has 20 Ge (8 at 3.39 and 12 at 3.63 Å). Ba2 has 20 Ge (8 at 3.55, 8 at 3.98 and 4 at 4.14 Å) and 4 Cu at 3.78 Å. Cu has 4 Ge at 2.40 Å and 4 Ba at 3.78 Å. Ge1 has 4 Ge (1 at 2.48 and 3 at 2.52 Å), 4 Ba (1 at 3.39 and 3 at 3.98 Å) and 3 Cu at 3.98 Å [6 more Ge at 3.92 to 4.00 Å]. Ge2 has 1 Cu at 2.40 Å, 3 Ge (2 at 2.52 and 1 at 2.55 Å) and 4 Ba (2 at 3.55, 1 at 3.63 and 1 at 4.14 Å) [7 more Ge at 3.91 to 4.05 Å].", "Formation energy: −0.324 eV per atom, from bcc Ba (space group Im-3m), fcc Cu (space group Fm-3m) and Ge (space group Fd-3m).", "Magnetism: no moments survive from a start with parallel spins.", "Band gap (optB86b-vdW): none, so it is a metal. The density of states at the Fermi level, averaged over about 0.1 eV, is 0.30 per eV per atom."]}, "run_times": {"this_calculation": ["The learned potential PET-MAD, first guess at the structure, which DFT may not use (54 atoms): 14 s on 4 vCPUs (AMD EPYC).", "VASP, optB86b-vdW single point, 2 runs (54 atoms): 4.5 min (4 k-points, spin-polarised, light settings) and 31 min (54 k-points) on 32 vCPUs (AMD EPYC).", "The learned potential PET-OMat, finite-difference Hessian to precondition DFT's relaxation (54 atoms): 11 s on 4 vCPUs (AMD EPYC).", "VASP, optB86b-vdW relaxation (54 atoms, 3×3×3 k-mesh, 15 steps): 3.9 h on 32 vCPUs (AMD EPYC).", "VASP, optB86b-vdW single point with band energies (54 atoms, 54 k-points, bands at 26 k-points): 38 min on 32 vCPUs (AMD EPYC).", "Together these used 163 vCPU-hours."]}}